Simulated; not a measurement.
{"material": "amorphous SiO₂/largely crystalline HfO₂ with an oxide layer of 50% Be and 50% P, at 3.6×10¹⁴ cations/cm²", "family": "thinner and thicker dipole layers between amorphous silica and largely crystalline hafnia", "design": {"dopant": "P", "codopant": "Be", "share": 50, "cations": 4}, "added_cations_1e14_per_cm2": {"Be": 1.81, "P": 1.81}, "method": "Learned potentials made this structure. NEP89 quenched the two films, and PET-MAD relaxed them, and then, with every mass set to 25 u, melted the middle of the stack at 5000 K, held it at 3200 K for 4.5 ps, cooled it to 1400 K in 9 ps and then to 100 K, and relaxed it. r²SCAN at 500 eV (PAW, Γ point, dipole correction) then relaxed it for up to 12 steps, towards 0.12 eV/Å. Atoms tagged 0 stayed where the potentials put them, and those tagged 2 moved as one body. The undoped stacks' and crystalline oxides' values were calculated beforehand in the DFT code, with the same PAW files. A threshold shift is the vacuum step of a blank, which is the same stack with a layer of HfO₂, less this stack's. In trials with P alone, at eight cations a cell, no chain of bonds joined the silica to the hafnia in 3 of 16 cells. The shift of such a cell is that of two separate faces with the oxide between them, and not of a bonded gate stack. The blank's layer has as many cations as this one. What HSE06 adds to the blank is taken from a blank with eight. No cell was tested for whether bonds still join the silica to the hafnia.", "check_against_measurements": "At this dose the method failed its check. With La, Al and Y, mean shifts from the blank were 0.165 V off, where predicting no shift gives 0.166, though the three came out in the measured order. From the stack with no layer, which wasn't the check's zero, they were 0.05 V off. The measured values were interpolated or scaled from other doses, and the other elements and quantities are unchecked at this one. No measured shift was compared for Be. No measured shift was compared for P.", "limits": "There is no silicon channel, gate metal or fixed charge, and the layer was put at the interface by hand. The potentials have no explicit long-range electrostatics. PET-MAD's energies favour large dipoles more than r²SCAN's do, so it probably exaggerates differences between layers. The slab's free faces can set its gap. The melt's height is fixed by an assumed volume for each oxide, which the added thickness mostly repeats.", "note": "This is one small glass. Its step scatters from glass to glass by 0.6 to 1.2 V, depending on the layer, so only the mean of many is a prediction. A state's shares are as the DFT code divides it among the atoms, and another division would give other shares.", "zero_of_the_shifts": "The blank only adds HfO₂ to HfO₂, which should shift nothing, yet its vacuum step lies 0.21 ± 0.05 V from that of the stack with no layer, for an unknown cause. So the zero of these shifts is unsure by about that much, and those from the blank were mostly more negative than the measured ones. This layer's mean shift is negative from the blank and positive from the stack with no layer, so the calculation doesn't show which way it moves a threshold.", "threshold_shift_of_all_cells_V": {"mean": -0.17, "standard_error": 0.089, "cells": 127, "mean_from_the_stack_with_no_layer": 0.041}, "r2SCAN": {"vacuum_step_hafnia_less_silica_eV": -2.042, "slab_gap_eV": 3.869, "highest_filled_state_shares": {"Si": 0.03, "O": 0.95, "Hf": 0.0, "P": 0.0, "Be": 0.02}, "lowest_empty_state_shares": {"Si": 0.0, "O": 0.39, "Hf": 0.61, "P": 0.0, "Be": 0.0}, "threshold_shift_V": 0.89, "largest_force_left_eV_per_angstrom": 0.283, "dopants": {"Be": {"effective_coordination_number": 2.65, "oxygen_bond_angstrom": 1.512, "share_of_its_oxygens_on_Si": 0.83, "share_of_its_oxygens_on_Hf": 0.0}, "P": {"effective_coordination_number": 3.95, "oxygen_bond_angstrom": 1.535, "share_of_its_oxygens_on_Si": 0.38, "share_of_its_oxygens_on_Hf": 0.5}}, "Si_O_Si_bridges": 40, "oxygens_on_one_Si": 16, "O_O_bonds": 0}, "structure_from_the_learned_potentials": {"cell_angstrom": [10.5, 10.5, 28.0], "elements": "Si O O O O Si O Si O O O O O O O O Si O O O O Si Si O Si Si Si Si O O O O O O O O O Si O O O Si Si O O O Si O Si Si Si Si O O Si O O O O O O O Si Si O O Si Si O Si O O Hf O O O Hf O O Hf O Hf Hf Hf O O O Hf Hf Hf O O O O O O O O O O O Hf O Hf Hf O O O Hf Hf O Hf O Hf O O O O O Hf Hf O O O O O Hf O O O O Hf Hf O Hf O O O O O O O Hf Hf O P P Be O O O O Be O O", "tags": "11111001100110100000000001110111011111111100100110011011011010110000000121211111112121121212121212212222112111111121222221222111221221112222122211111111111", "positions_angstrom": [[0.041, 7.844, 12.735], [6.273, 6.906, 11.662], [5.049, 0.138, 13.144], [10.272, 6.633, 11.753], [4.178, 0.046, 10.557], [8.188, 0.898, 6.918], [1.486, 5.811, 5.269], [1.288, 10.25, 11.604], [0.16, 4.136, 11.749], [5.612, 6.841, 7.266], [10.018, 4.666, 8.528], [5.58, 4.394, 11.568], [8.997, 4.365, 13.809], [2.063, 1.444, 7.889], [8.726, 9.33, 10.443], [3.98, 1.221, 5.94], [5.26, 0.381, 6.511], [0.76, 6.857, 7.584], [5.217, 0.581, 8.112], [10.128, 4.132, 6.022], [8.543, 2.496, 7.245], [6.962, 6.324, 8.064], [1.515, 7.2, 6.178], [6.756, 0.891, 6.106], [4.861, 9.972, 9.22], [0.915, 5.517, 11.433], [4.928, 3.499, 12.697], [4.004, 0.722, 12.0], [9.312, 0.175, 5.944], [10.218, 0.375, 11.847], [8.117, 4.995, 11.415], [2.065, 5.88, 12.487], [3.102, 7.544, 6.392], [9.186, 8.686, 12.895], [3.735, 4.282, 13.582], [1.224, 8.742, 12.117], [6.25, 9.396, 9.812], [2.297, 2.667, 17.55], [1.613, 10.31, 10.042], [10.4, 1.632, 9.495], [6.517, 5.547, 9.402], [8.377, 4.428, 15.309], [1.259, 4.335, 5.983], [4.125, 8.691, 8.527], [1.478, 5.651, 9.92], [7.865, 5.227, 7.199], [2.407, 1.551, 6.259], [7.459, 0.047, 12.554], [9.072, 3.971, 12.214], [0.943, 5.465, 8.406], [9.067, 4.085, 7.277], [7.708, 9.165, 9.195], [2.454, 0.49, 12.441], [0.387, 9.993, 7.808], [8.823, 9.898, 11.932], [1.559, 9.594, 15.39], [1.448, 0.438, 5.563], [4.232, 2.29, 11.89], [5.748, 3.007, 13.985], [7.754, 7.709, 8.497], [8.788, 2.476, 11.723], [8.077, 10.421, 8.263], [6.636, 5.512, 11.026], [3.098, 5.827, 13.728], [0.643, 8.482, 5.626], [5.111, 9.277, 6.187], [0.287, 9.986, 6.185], [4.492, 8.036, 7.07], [2.027, 2.975, 5.525], [0.948, 0.635, 8.809], [1.867, 4.512, 7.486], [2.881, 2.795, 16.057], [8.53, 9.662, 21.192], [7.136, 5.492, 15.491], [4.649, 9.655, 22.679], [6.167, 2.516, 19.293], [10.137, 0.687, 18.635], [8.024, 2.929, 15.755], [1.399, 4.012, 17.774], [2.383, 6.043, 17.222], [6.036, 6.222, 18.889], [4.741, 7.767, 18.599], [0.695, 0.9, 22.289], [2.461, 9.762, 17.239], [7.415, 0.913, 20.909], [8.795, 6.189, 19.059], [8.696, 7.843, 17.168], [5.947, 0.908, 22.303], [7.393, 6.325, 17.337], [3.287, 6.146, 21.198], [5.485, 2.629, 16.983], [1.84, 9.648, 22.717], [7.269, 4.331, 17.965], [4.649, 6.15, 22.68], [3.467, 6.17, 19.07], [1.842, 6.145, 22.717], [9.586, 9.329, 15.463], [7.095, 6.162, 22.731], [1.844, 2.647, 22.716], [0.793, 6.209, 18.61], [4.699, 4.406, 20.715], [0.698, 7.899, 22.294], [4.696, 0.903, 20.717], [0.696, 4.398, 22.293], [4.571, 3.622, 15.549], [3.302, 7.892, 17.154], [4.652, 2.658, 22.672], [4.266, 6.864, 13.552], [7.505, 2.295, 17.539], [10.116, 7.886, 18.592], [3.863, 0.501, 16.903], [4.886, 1.019, 18.539], [2.454, 5.773, 15.218], [9.988, 4.606, 18.451], [9.942, 0.912, 20.705], [3.44, 2.68, 18.811], [9.947, 7.907, 20.71], [4.7, 7.898, 20.72], [9.9, 9.662, 22.663], [5.946, 4.408, 22.305], [8.533, 6.162, 21.198], [9.39, 5.01, 16.548], [7.418, 7.91, 20.912], [7.095, 2.659, 22.725], [7.092, 9.659, 22.722], [8.862, 9.605, 19.086], [5.334, 4.287, 18.69], [6.601, 0.334, 17.838], [2.169, 0.898, 20.901], [9.901, 6.156, 22.671], [9.205, 2.649, 18.891], [8.531, 2.662, 21.194], [3.285, 9.649, 21.2], [3.815, 9.66, 19.064], [7.746, 9.602, 16.677], [4.32, 5.032, 16.991], [9.944, 4.41, 20.709], [2.173, 7.897, 20.908], [7.417, 4.415, 20.914], [2.169, 4.398, 20.903], [0.897, 9.524, 18.593], [9.903, 2.658, 22.665], [5.948, 7.905, 22.307], [3.285, 2.65, 21.195], [6.277, 8.52, 13.608], [6.4, 10.0, 13.608], [0.395, 8.588, 15.447], [5.544, 7.338, 12.9], [6.834, 10.436, 15.001], [8.933, 0.775, 17.083], [1.391, 1.331, 17.738], [0.459, 7.547, 14.282], [9.806, 1.778, 10.869], [6.232, 8.152, 17.221], [0.718, 7.703, 16.684]]}, "structure_after_r2SCAN": {"cell_angstrom": [10.5, 10.5, 28.0], "elements": "Si O O O O Si O Si O O O O O O O O Si O O O O Si Si O Si Si Si Si O O O O O O O O O Si O O O Si Si O O O Si O Si Si Si Si O O Si O O O O O O O Si Si O O Si Si O Si O O Hf O O O Hf O O Hf O Hf Hf Hf O O O Hf Hf Hf O O O O O O O O O O O Hf O Hf Hf O O O Hf Hf O Hf O Hf O O O O O Hf Hf O O O O O Hf O O O O Hf Hf O Hf O O O O O O O Hf Hf O P P Be O O O O Be O O", "tags": "11111001100110100000000001110111011111111100100110011011011010110000000121211111112121121212121212212222112111111121222221222111221221112222122211111111111", "positions_angstrom": [[0.17, 7.676, 12.64], [6.112, 6.503, 11.748], [5.154, 0.068, 13.151], [10.448, 6.343, 11.845], [4.234, 0.071, 10.574], [8.188, 0.898, 6.918], [1.486, 5.811, 5.269], [1.349, 10.121, 11.546], [0.214, 3.878, 11.547], [5.612, 6.841, 7.266], [10.018, 4.666, 8.528], [5.806, 3.936, 11.322], [9.209, 4.195, 13.708], [2.063, 1.444, 7.889], [8.764, 9.253, 10.412], [3.98, 1.221, 5.94], [5.26, 0.381, 6.511], [0.76, 6.857, 7.584], [5.217, 0.581, 8.112], [10.128, 4.132, 6.022], [8.543, 2.496, 7.245], [6.962, 6.324, 8.064], [1.515, 7.2, 6.178], [6.756, 0.891, 6.106], [4.861, 9.972, 9.22], [1.054, 5.244, 11.396], [5.157, 3.304, 12.617], [4.025, 0.624, 12.062], [9.312, 0.175, 5.944], [10.292, 0.245, 11.843], [8.211, 4.902, 11.363], [2.265, 5.329, 12.438], [3.102, 7.544, 6.392], [9.294, 8.486, 12.819], [4.332, 4.388, 13.596], [1.246, 8.563, 11.849], [6.255, 9.38, 9.809], [2.686, 2.385, 17.402], [1.692, 10.338, 10.01], [10.374, 1.586, 9.491], [6.549, 5.503, 9.375], [8.653, 4.136, 15.22], [1.259, 4.335, 5.983], [4.125, 8.691, 8.527], [1.55, 5.589, 9.897], [7.865, 5.227, 7.199], [2.407, 1.551, 6.259], [7.57, -0.09, 12.54], [9.146, 3.82, 12.11], [0.943, 5.465, 8.406], [9.067, 4.085, 7.277], [7.713, 9.163, 9.184], [2.502, 0.238, 12.482], [0.387, 9.993, 7.808], [8.92, 9.749, 11.915], [1.845, 9.434, 15.298], [1.448, 0.438, 5.563], [4.076, 2.218, 12.088], [6.039, 2.692, 13.813], [7.754, 7.709, 8.497], [8.762, 2.329, 11.693], [8.077, 10.421, 8.263], [6.683, 5.271, 10.97], [3.259, 5.674, 13.667], [0.643, 8.482, 5.626], [5.111, 9.277, 6.187], [0.287, 9.986, 6.185], [4.492, 8.036, 7.07], [2.027, 2.975, 5.525], [0.948, 0.635, 8.809], [1.867, 4.512, 7.486], [3.323, 2.581, 15.934], [8.941, 9.359, 21.077], [7.318, 5.083, 15.459], [5.06, 9.352, 22.564], [6.537, 2.22, 19.202], [10.531, 0.403, 18.517], [8.393, 2.619, 15.663], [1.742, 3.7, 17.645], [2.748, 5.739, 17.113], [6.416, 5.934, 18.788], [5.098, 7.47, 18.477], [1.106, 0.598, 22.174], [2.82, 9.479, 17.111], [7.826, 0.61, 20.794], [9.178, 5.909, 18.94], [9.028, 7.57, 17.055], [6.358, 0.605, 22.188], [7.749, 6.027, 17.245], [3.698, 5.843, 21.083], [5.882, 2.365, 16.908], [2.251, 9.345, 22.602], [7.676, 4.033, 17.919], [5.06, 5.847, 22.565], [3.85, 5.871, 18.973], [2.253, 5.843, 22.602], [9.862, 9.101, 15.33], [7.506, 5.859, 22.616], [2.255, 2.344, 22.601], [1.148, 5.917, 18.453], [5.11, 4.103, 20.6], [1.108, 7.596, 22.179], [5.106, 0.6, 20.602], [1.107, 4.096, 22.178], [5.052, 3.38, 15.452], [3.639, 7.596, 17.05], [5.063, 2.355, 22.557], [4.069, 7.011, 13.463], [7.887, 1.998, 17.461], [10.477, 7.612, 18.458], [4.218, 0.231, 16.802], [5.255, 0.724, 18.436], [2.62, 5.507, 15.148], [10.342, 4.314, 18.318], [10.353, 0.61, 20.59], [3.812, 2.4, 18.68], [10.358, 7.604, 20.595], [5.11, 7.595, 20.605], [10.31, 9.359, 22.548], [6.357, 4.105, 22.19], [8.944, 5.859, 21.083], [9.664, 4.78, 16.423], [7.828, 7.607, 20.797], [7.506, 2.356, 22.61], [7.503, 9.356, 22.607], [9.255, 9.313, 18.984], [5.714, 3.997, 18.589], [6.967, 0.042, 17.755], [2.58, 0.595, 20.786], [10.312, 5.853, 22.556], [9.6, 2.351, 18.787], [8.942, 2.36, 21.079], [3.696, 9.346, 21.085], [4.2, 9.362, 18.948], [8.063, 9.318, 16.555], [4.684, 4.79, 16.887], [10.355, 4.107, 20.594], [2.584, 7.594, 20.793], [7.828, 4.112, 20.799], [2.58, 4.095, 20.788], [1.284, 9.242, 18.491], [10.314, 2.355, 22.55], [6.359, 7.603, 22.192], [3.696, 2.347, 21.08], [6.314, 8.389, 13.4], [6.49, 9.857, 13.553], [0.7, 8.411, 15.333], [5.431, 7.236, 12.84], [7.001, 10.157, 14.959], [9.29, 0.471, 16.998], [1.777, 1.049, 17.602], [0.776, 7.423, 14.129], [9.819, 1.675, 10.868], [6.57, 7.854, 17.102], [1.028, 7.511, 16.549]]}, "run_times": ["melt and quench of 2 cells with the learned potential PET-MAD, 64 runs (155 atoms): 3,953 to 5,178 s each on 4 vCPUs (AMD EPYC).", "r²SCAN relaxation, 128 runs (155 atoms): 99 to 904 s each on 16 vCPUs (AMD EPYC, Intel Xeon).", "HSE06 single point, 3 runs (155 atoms): 358 to 512 s each on 16 vCPUs (AMD EPYC)."]}